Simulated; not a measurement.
{"formula": "Li2CuSiS4", "space_group": "Pmn2_1", "property": "refractive index and optical absorption", "method": {"name": "r²SCAN by independent particles, moved to HSE06's gap, without excitons, local fields, phonons or spin–orbit coupling", "program": "dft", "known_error": "We have no test on magnets, and in our tests on 54 other crystals with direct gaps over 1.2 eV, it missed the refractive index measured below the gap by 3% on average."}, "notes": ["The onsets share the error of HSE06's gap. In our tests on 44 magnetic insulators of 3d metals, HSE06 missed the measured gap, mostly an edge of absorption, by 0.7 eV on average, and was usually too wide.", "The remaining notes are on the crystal's structure and ground state.", "r²SCAN can choose the wrong magnetic order, or give one to a crystal that really has none."], "caution": "Some of these results are doubtful; see the notes after them.", "values": {"refractive_index_at_long_wavelengths": 2.58, "electronic_permittivity": 6.65, "refractive_index_at_589_nm": 1.56, "refractive_index_at_589_nm_by_polarisation": {"along a": 1.28, "along b": 1.78, "along c": 1.65}, "birefringence_at_long_wavelengths": 0.466, "birefringence_at_589_nm": 0.498, "abbe_number": null, "onset_of_direct_absorption_at_1_per_μm_eV": 1.27, "onset_above_band_gap_eV": 0.05, "onset_of_direct_absorption_at_10_per_μm_eV": 1.32, "direct_absorption_at_589_nm_per_μm": 14, "efficiency_of_an_ideal_solar_cell_0.5_μm_thick_by_direct_absorption_percent": 31.3}, "structure": {"cell": {"a": 7.488, "b": 6.461, "c": 6.299}, "sites": [["Li", "4b", 0.2556, 0.1695, 0], ["Cu", "2a", 0, 0.341, 0.496], ["Si", "2a", 0, 0.6441, 0.9905], ["S", "2a", 0, 0.3397, 0.8693], ["S", "2a", 0, 0.6475, 0.3298], ["S", "4b", 0.2331, 0.8056, 0.885]], "relaxed_in": "r²SCAN", "starting_structure": "a calculated one from the Alexandria database"}, "ground_state": {"method": "r²SCAN", "program": "dft", "energy_above_hull_meV_per_atom": 69, "magnetic_order": "antiferromagnetic", "kind_of_order_is_decided_in_this_method": false}, "notes_on_the_results": {"notes": ["Every transition is moved up by 1.07 eV, which makes the least direct gap 1.27 eV, as in HSE06. The band gap in HSE06 is 1.22 eV, and without phonons nothing is absorbed between the two.", "The transition across r²SCAN's least direct gap is forbidden or nearly so: its Kane energy 2|p|²/m is under 0.01 eV. No transition at that point up to 3.0 eV higher has a mean Kane energy of 1 eV. But absorption is strong just above that gap, so the transition across the least direct gap doesn't describe the edge.", "Some polarisation reaches 1 per μm at 1.27 eV, and at 1.36 eV all of them do, a spread of 0.09 eV. By axis, it is first reached at 1.27 eV along a, 1.35 eV along b and 1.36 eV along c.", "Up to 8 eV, the mean ε₂, smoothed by 0.1 eV, has peaks of 7.1 at 1.5 eV, 1.5 at 3.4 eV, 1.6 at 3.9 eV and 1.6 at 4.7 eV.", "Light of 589 nm lies above the direct gap, so the index there is the real part of a complex one, which we haven't tested and which can change fast with the wavelength. The mean index doesn't rise from 656 nm to 486, where it is 2.07 and 2.01, so it has no Abbe number.", "Sunlight (AM1.5G) offers 38.9 mA/cm² above the band gap of 1.22 eV, of which a film 500 nm thick on a mirror, with no reflection at its front, absorbs 36.7. With only the radiative loss of a perfect absorber with that gap, a film's efficiency would be 31.3%. That is as uncertain as the absorption near the edge.", "The shift exceeds the gap that it corrects, so the strength of the absorption near the edge is uncertain. Where that absorption is strong, the index is uncertain too, even at long wavelengths. In a magnet one shift for all transitions is crude, and those within an ion's own shell, which colour many such crystals, are missing. Its magnetic order, with its orbitals, has less symmetry than the given structure, and so adds to any difference between polarisations. Domains, or warmth, would average that part out.", "The order of its spins splits polarisations that the given structure makes alike, so the spread of the onsets is unsure, and the birefringence may owe something to that order.", "The remaining notes are on the crystal's structure and ground state.", "Calculated moments can open a gap as narrow as this crystal's in one that is really a metal, as r²SCAN's do in TaSe₂, though a real gap may also be wider."]}, "run_times": {"this_property": ["HSE06 single point with band energies (32 atoms, 18 k-points, bands at 6 k-points, spin-polarised): 79 s on 32 vCPUs (Intel Xeon).", "r²SCAN single point with independent-particle optics (32 atoms, 144 k-points, 72-point k-mesh for the optics, 225 bands, k·p interpolation between the k-points, spin-polarised): 4.2 min on 16 vCPUs (Intel Xeon).", "r²SCAN single point with independent-particle optics (32 atoms, 144 k-points, 1 k-point for the optics, 39 empty bands, spin-polarised): 47 s on 16 vCPUs (AMD EPYC).", "Together these used 2.0 vCPU-hours."]}}